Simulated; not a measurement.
{"formula": "Cs2USCl5", "space_group": "I4mm", "property": "band gap", "method": {"name": "HSE06, without phonons or spin–orbit coupling", "program": "dft", "known_error": "We have no test on such magnets, and in our tests on four magnetic dioxides of actinides HSE06 missed the measured gap by 0.3 eV on average."}, "notes": ["Whether the gap is direct is judged in the zone of the magnetic cell, which is twice as large as the crystal's primitive cell and folds its bands.", "Spin–orbit coupling, which is left out, splits a partly filled f shell, and may change this gap markedly.", "The remaining notes are on the crystal's structure and ground state.", "The ground state's moments on uranium are the spins alone, without the orbital moments that spin–orbit coupling brings. The real moments on uranium, and their order, may be quite different, or they may vanish.", "r²SCAN+U can choose the wrong magnetic order, or give one to a crystal that really has none."], "values": {"band_gap_eV": 3.05, "gap_type": "indirect", "least_direct_gap_eV": 3.12, "band_gap_with_spin_orbit_eV": null, "sizes_of_the_largest_moments_within_atomic_spheres_μB": {"U": 1.09, "S": 0.1}}, "structure": {"cell": {"a": 7.521, "c": 10.758}, "sites": [["Cs", "4b", 0, 0.5, 0], ["U", "2a", 0, 0, 0.2414], ["S", "2a", 0, 0, 0.0189], ["Cl", "2a", 0, 0, 0.4835], ["Cl", "8c", 0.2447, 0.2447, 0.2514]], "relaxed_in": "r²SCAN+U (U = 1 eV on uranium)", "starting_structure": "a calculated one from the Alexandria database"}, "ground_state": {"method": "r²SCAN+U", "program": "dft", "energy_above_hull_meV_per_atom": 61, "band_gap_eV": 1.97, "band_gap_with_spin_orbit_eV": 1.68, "magnetic_order": "antiferromagnetic"}, "notes_on_the_results": {"notes": ["HSE06 with spin–orbit coupling isn't set up here for magnets. The change that the coupling makes in r²SCAN+U would leave a gap of 2.76 eV, but what it does to this partly filled shell there needn't hold in HSE06.", "The remaining notes are on the crystal's structure and ground state.", "The spins lie 7.5 Å or more apart and hardly couple, so they would be paramagnetic at all but the lowest temperatures."]}, "run_times": {"this_property": ["HSE06 single point with band energies (18 atoms, 18 k-points, bands at 4 k-points, spin-polarised): 10 min on 16 vCPUs (Intel Xeon).", "HSE06 single point with band energies (18 atoms, 18 k-points, bands at 4 k-points, spin-polarised): 6.0 min on 32 vCPUs (Intel Xeon).", "PBEsol+U single point, 2 runs (18 atoms, 4 k-points, spin-polarised): 19 to 20 s each on 4 vCPUs (Intel Xeon).", "PBEsol+U search for the lowest filling of the orbitals (18 atoms, 4 k-points, spin-polarised, light settings): 82 s on 4 vCPUs (Intel Xeon).", "Together these used 6.1 vCPU-hours."]}}